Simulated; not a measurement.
{"formula": "BaFeF6", "space_group": "R-3m", "property": "band gap", "method": {"name": "HSE06, without phonons or spin–orbit coupling", "program": "dft", "known_error": "In our tests on 44 magnetic insulators of 3d metals, HSE06 missed the measured gap, mostly an edge of absorption, by 0.7 eV on average, and was usually too wide."}, "notes": ["The least direct gap is taken within one spin.", "HSE06's band edges were sought on its k-mesh, at points where the ground state's bands lie at or near their edges, and where its own levels pointed to a narrower gap. So a place that symmetry doesn't fix is usually taken from those bands, and is only rough.", "HSE06 can hold up moments and open a false gap in a compound that is really a metal, as many with one d electron or a mixed valence are.", "Coordinates of k are in the reciprocal axes of the conventional cell.", "The remaining notes are on the crystal's structure and ground state.", "r²SCAN+U can choose the wrong magnetic order, or give one to a crystal that really has none."], "caution": "The crystal's structure or ground state is in some doubt; see the notes after the results.", "values": {"band_gap_eV": 1.16, "gap_type": "indirect", "valence_top_at": "zone-boundary point k = (0.5, 0, 0.5)", "conduction_bottom_at": "Γ", "least_direct_gap_eV": 1.22, "least_direct_gap_at": "near k = (0.47, 0.47, 0)", "sizes_of_the_largest_moments_within_atomic_spheres_μB": {"Fe": 3.38, "F": 0.11}}, "structure": {"cell": {"a": 7.398, "c": 7.068}, "sites": [["Ba", "3a", 0, 0, 0], ["Fe", "3b", 0, 0, 0.5], ["F", "18h", 0.1151, 0.8849, 0.6582]], "relaxed_in": "r²SCAN+U (U = 2.5 eV on Fe)", "starting_structure": "a calculated one, made by putting other elements into a structure from the Materials Project or the Crystallography Open Database and relaxing it with the learned potential PET-OMat"}, "ground_state": {"method": "r²SCAN+U", "program": "dft", "energy_above_hull_meV_per_atom": 15, "band_gap_eV": 0.0, "magnetic_order": "ferromagnetic", "kind_of_order_is_decided_in_this_method": false}, "notes_on_the_results": {"notes": ["Both edges belong to the majority spin.", "HSE06 was started in more than one way, since it can stay in whichever state of an open shell it begins with.", "The run that is given began from a filling of the orbitals that a search in PBEsol+U had found, from larger moments than r²SCAN+U's, with a U on the d or f orbitals in its semilocal first stage alone.", "It ends 23 meV per atom below the state that HSE06 reaches from r²SCAN+U's moments alone, on the same structure.", "Its orbitals have less symmetry than the structure, which wasn't relaxed in that state.", "A distortion would probably widen the gap, and an edge may lie at only some of the k-points that the structure makes equivalent.", "The structure was relaxed as a metal's, since r²SCAN+U leaves it no gap.", "The remaining notes are on the crystal's structure and ground state.", "The crystal lies 15 meV per atom above another structure of this formula, one built by analogy with a form of BaNiF₆, in space group C2/m, which starts out like this one and relaxes to a lower minimum.", "The Fe ions lie on a symmetry axis and, by a rough count from the net moment, may have their d level partly filled. Uniform strains that split it led to no clearly lower state, but no run started from a Jahn–Teller distortion that alternates from ion to ion. So r²SCAN+U could have missed a gap that needs such a distortion, or an order of the orbitals or charges.", "The crystal comes out as a metal with its U, which suits insulators: a U favours moments, and an order of charges or orbitals that would open a gap can be missed."]}, "run_times": {"this_property": ["HSE06 single point with band energies, 9 runs (8 atoms, 175 k-points, spin-polarised): from 2.6 min to 12 min (both of those: bands at 7 k-points) on 16 vCPUs, summing to 66 min.", "PBEsol+U single point, 7 runs (8 atoms, 3×3×3 k-mesh, spin-polarised): 4 to 14 s each on 4 vCPUs, summing to 48 s.", "PBEsol+U single point (8 atoms, 3×3×3 k-mesh, spin-polarised): 5 s on 16 vCPUs (Intel Xeon).", "PBEsol+U search for the lowest filling of the orbitals, 2 runs (8 atoms, 3×3×3 k-mesh, spin-polarised, light settings): 8 to 26 s each on 4 vCPUs.", "Together these used 18 vCPU-hours."]}}